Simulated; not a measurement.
{"formula": "La2InSn2", "space_group": "P4/mbm", "property": "Mössbauer parameters", "of": {"nucleus": "119Sn"}, "method": {"name": "r²SCAN", "program": "dft", "known_error": "In our tests its isomer shifts missed 27 measured ones by 0.12 mm/s on average, and its splittings were typically a quarter off, and too large for tin(II)."}, "notes": ["The parameters are for atoms at rest. Velocities are for the γ ray of 23.87 keV. The splitting has the sign of eQVzz, for the excited level's tabulated quadrupole moment Q of −132 mb (Stone, IAEA, INDC(NDS)-0833, 2021).", "The isomer shift is against CaSnO₃ or SnO₂, from the density at the nucleus by a straight line that is fitted to the measured shifts of 27 sites. How well it ranks similar crystals hasn't been tested.", "Spin–orbit coupling is left out, which can move the gradients at and beside In and Sn. In our tests it moved some heavy elements' by next to nothing, and Bi's in Bi₂Se₃ by over half."], "caution": "The crystal's structure or ground state is in some doubt; see the notes after the results.", "values": {"sites": {"Sn": {"isomer_shift_mm_per_s": 2.03, "quadrupole_splitting_mm_per_s": 1.59, "Vzz_1e21_V_per_m2": -19.1, "asymmetry": 0.08, "Vzz_axis": "along c"}}}, "structure": {"cell": {"a": 8.044, "c": 4.719}, "sites": [["La", "4g", 0.1769, 0.6769, 0], ["In", "2b", 0, 0, 0.5], ["Sn", "4h", 0.3729, 0.8729, 0.5]], "relaxed_in": "r²SCAN", "starting_structure": "a calculated one from the Alexandria database"}, "ground_state": {"method": "r²SCAN", "program": "dft", "energy_above_hull_meV_per_atom": 51, "magnetic_order": "none"}, "notes_on_the_results": {"notes": ["By Löwdin's projections, Sn's valence shell holds 1.35 s and 2.87 p electrons, of which the p orbital along the axis of Vzz holds 1.11 electrons, and the two across it 0.88 each on average. These counts move charge from anions to cations, so they compare only between sites with like neighbours, and to about 0.03 electron. In our tests such counts followed large changes of a gradient, but not always those of about 10%. In a few test crystals an s electron was worth about +3.6 mm/s of shift, and a p electron −0.4.", "The remaining notes are on the crystal's structure and ground state.", "Learned potentials relaxed some other structures of this formula and put them higher, and DFT didn't calculate them, so one may still be lower."]}, "run_times": {"this_property": ["r²SCAN single point with electric field gradients (10 atoms, 1,200 k-points): 16 s on 16 vCPUs (AMD EPYC).", "r²SCAN single point with electric field gradients (10 atoms, 576 k-points): 27 s on 4 vCPUs (AMD EPYC).", "r²SCAN single point (10 atoms, 300 k-points): 30 s on 4 vCPUs (AMD EPYC).", "Together these used 8.1 vCPU-minutes."]}}